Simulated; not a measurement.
{"formula": "ScHfIr", "space_group": "Pnma", "property": "Mössbauer parameters", "of": {"nucleus": "193Ir"}, "method": {"name": "r²SCAN", "program": "dft", "known_error": "These runs use's own PAW data, which differ from the ground state's."}, "notes": ["Spin–orbit coupling is left out, which can move the gradients at and beside Hf and Ir. In our tests it moved some heavy elements' by next to nothing, and Bi's in Bi₂Se₃ by over half."], "values": {"sites": {"Ir": {"isomer_shift_mm_per_s": 2.56, "quadrupole_splitting_mm_per_s": 3.66, "Vzz_1e21_V_per_m2": 23.6, "asymmetry": 0.22, "Vzz_axis": "at 17° to its shortest bond (to Hf)"}}}, "structure": {"cell": {"a": 6.654, "b": 4.494, "c": 8.03}, "sites": [["Sc", "4c", 0.011, 0.25, 0.1759], ["Hf", "4c", 0.1473, 0.25, 0.5788], ["Ir", "4c", 0.253, 0.25, 0.9116]], "relaxed_in": "r²SCAN", "starting_structure": "a guess, made by putting other elements into another crystal's structure, and relaxing or resizing it with learned potentials"}, "ground_state": {"method": "r²SCAN", "program": "dft", "energy_above_hull_meV_per_atom": 0, "magnetic_order": "none"}, "notes_on_the_results": {"notes": ["The parameters are for atoms at rest. Velocities are for the γ ray of 73 keV. The splitting has the sign of eQVzz, for the ground level's tabulated quadrupole moment Q of +751 mb (Stone, IAEA, INDC(NDS)-0833, 2021).", "By Löwdin's projections in the DFT code, Ir's d orbitals hold 8.04 electrons, and dxy + dx²−y² − (dxz + dyz)/2 − dz² is −0.02, with z along the axis of Vzz. These counts move charge from anions to cations, so they compare only between sites with like neighbours, and to about 0.03 electron. A positive imbalance makes Vzz more positive, but uneven p orbitals, which aren't counted, often outweigh it.", "The isomer shift is against Ir metal, from the density at the nucleus by a straight line that is fitted to the measured shifts of 7 sites. So few sites make the known error itself unsure, and five of them are complex ions, which we calculated in salts of our own choice."]}, "run_times": {"this_property": ["r²SCAN single point with electric field gradients (12 atoms, 792 k-points): 3.0 min on 4 vCPUs (Intel Xeon).", "r²SCAN single point with electric field gradients on a coarser k-mesh as a check (12 atoms, 360 k-points): 92 s on 4 vCPUs (Intel Xeon).", "r²SCAN single point (12 atoms, 360 k-points): 63 s on 4 vCPUs (AMD EPYC).", "Together these used 22 vCPU-minutes."]}}